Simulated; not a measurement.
{"formula": "BaAu6Ge2", "space_group": "P4/mmm", "property": "plasma frequency and Fermi velocity", "method": {"name": "r²SCAN", "program": "The DFT code and BoltzTraP2 26.3.1", "known_error": "In our tests on 28 metals, its plasma frequencies missed the measured ones by 13% in the median and were mostly too high, most of all in the magnets Fe and FeSn, at 1.7 and 2.6 times the measured."}, "notes": ["BoltzTraP2 interpolated the bands from 720 irreducible k-points. The sums over the Fermi surface are at 300 K, without spin–orbit coupling. The plasma frequency is Drude's, unscreened. All electrons are taken to have one mean free path λ, which isn't calculated. Correlations that make electrons heavier are left out."], "structure": {"cell": {"a": 4.666, "c": 8.522}, "sites": [["Ba", "1a", 0, 0, 0], ["Au", "1b", 0, 0, 0.5], ["Au", "1d", 0.5, 0.5, 0.5], ["Au", "4i", 0, 0.5, 0.2996], ["Ge", "2h", 0.5, 0.5, 0.1601]], "relaxed_in": "r²SCAN", "starting_structure": "a calculated one from the Alexandria database"}, "values": {"plasma_frequency_eV": 4.93, "rms_fermi_velocity_1e5_m_per_s": 7.94, "resistivity_times_mean_free_path_1e-16_ohm_m2": 16.7, "lowest_plasma_frequency_eV": 4.89, "highest_plasma_frequency_eV": 5.0, "resistivity_times_mean_free_path_along_best_axis_1e-16_ohm_m2": 16.3, "resistivity_times_mean_free_path_along_worst_axis_1e-16_ohm_m2": 16.9}, "ground_state": {"method": "r²SCAN", "program": "dft", "energy_above_hull_meV_per_atom": 51, "magnetic_order": "none"}, "notes_on_the_results": {"notes": ["The plasma frequency is 4.89 eV in the ab plane and 5.00 along c, with a root mean square of 4.93. On their own k-mesh, these sums have 0.30 states per eV and atom at the Fermi level.", "The resistivity times λ is 16.9 × 10⁻¹⁶ Ω m² in the ab plane and 16.3 along c, with a harmonic mean of 16.7."]}, "run_times": {"this_property": ["r²SCAN single point with band energies (9 atoms, 294 k-points, bands at 50 k-points): 17 s on 4 vCPUs (AMD EPYC).", "r²SCAN single point with band energies, 6 runs (9 atoms, 294 k-points): from 13 s (bands at 126 k-points) to 30 s (bands at 320 k-points) on 16 vCPUs (AMD EPYC), summing to 2.0 min.", "BoltzTraP2, band interpolation and Boltzmann transport, 4 runs (9 atoms, 5 bands): from 11 s (126 irreducible k-points) to 12 s (288 irreducible k-points) on 4 vCPUs (AMD EPYC), summing to 46 s.", "Together these used 37 vCPU-minutes."]}}